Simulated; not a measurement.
{"formula": "C6H26As2Mn3N8S6", "space_group": "P-1", "property": "magnetic ground state among collinear orders", "method": {"name": "r²SCAN+rVV10", "program": "dft", "known_error": "On insulators without a U in our tests, it told rightly whether a magnet has a net moment or is an antiferromagnet in 124 of 135, missed measured ordered moments by 0.4 μB on average, and gave an order to 9 of 22 that really have none. Its competing phases and elements may have used one too. Put on one zero, their energies agreed within 0.13 meV per atom in nine of ten, but about one magnetic run in fifty ended in another state."}, "notes": ["The moments are spins alone, and a site's is that within a sphere whose radius is about 0.4 of its atom's shortest bond.", "A label such as Mn1 counts that element's sites, in the structure's order.", "Without a U, the gap in r²SCAN+rVV10 of a compound with moments on an open d shell can be several times too narrow."], "caution": "Some of these results are doubtful; see the notes after them.", "values": {"magnetic_order": "ferrimagnetic", "kind_of_order_is_decided_in_this_method": false, "net_moment_μB_per_formula_unit": 5.0, "magnetisation_T": 0.11, "site_moments_μB": {"Mn1": -4.16, "Mn2": 4.19, "Mn3": 4.18}, "list_of_orders": [{"order": "spins opposed in all of the Mn1–Mn2 pairs at 3.97 Å, all of the Mn1–Mn3 pairs at 5.18 Å, all of the Mn2–Mn3 pairs at 6.98 Å and none of the Mn1–Mn3 pairs at 7.18 Å", "energy_meV_per_magnetic_atom": -33}, {"order": "the ground state's order (spins opposed in all of the Mn1–Mn2 pairs at 3.97 Å, all of the Mn1–Mn3 pairs at 5.18 Å, none of the Mn2–Mn3 pairs at 6.98 Å and all of the Mn1–Mn3 pairs at 7.18 Å)", "energy_meV_per_magnetic_atom": -33}, {"order": "spins opposed in half of the Mn1–Mn2 pairs at 3.97 Å, all of the Mn1–Mn3 pairs at 5.18 Å, half of the Mn2–Mn3 pairs at 6.98 Å and all of the Mn1–Mn3 pairs at 7.18 Å", "energy_meV_per_magnetic_atom": -28}, {"order": "parallel spins", "energy_meV_per_magnetic_atom": 0}]}, "structure": {"cell": {"a": 7.681, "b": 7.938, "c": 9.897, "alpha": 74.47, "beta": 70.98, "gamma": 74.62}, "sites": [["Mn", "1a", 0, 0, 0], ["Mn", "1c", 0, 0.5, 0], ["Mn", "1f", 0.5, 0, 0.5], ["C", "2i", 0.0941, 0.97, 0.5179], ["C", "2i", 0.1613, 0.2741, 0.4409], ["C", "2i", 0.3242, 0.3715, 0.3749], ["As", "2i", 0.3777, 0.2, 0.8599], ["N", "2i", 0.1436, 0.7492, 0.1206], ["N", "2i", 0.2236, 0.6155, 0.0326], ["N", "2i", 0.2304, 0.0846, 0.4318], ["N", "2i", 0.4686, 0.2941, 0.4538], ["H", "2i", 0.0418, 0.6997, 0.2073], ["H", "2i", 0.0739, 0.9645, 0.6337], ["H", "2i", 0.0519, 0.3384, 0.3846], ["H", "2i", 0.1028, 0.2817, 0.5564], ["H", "2i", 0.1588, 0.8353, 0.4978], ["H", "2i", 0.2429, 0.7774, 0.1547], ["H", "2i", 0.2631, 0.0777, 0.3242], ["H", "2i", 0.2936, 0.678, 0.9326], ["H", "2i", 0.2723, 0.5142, 0.3756], ["H", "2i", 0.3172, 0.5155, 0.0752], ["H", "2i", 0.3891, 0.3551, 0.2617], ["H", "2i", 0.4144, 0.6533, 0.6057], ["H", "2i", 0.4195, 0.3398, 0.5496], ["S", "2i", 0.1723, 0.1783, 0.0844], ["S", "2i", 0.2171, 0.4554, 0.7532], ["S", "2i", 0.3072, 0.9897, 0.7831]], "relaxed_in": "r²SCAN+rVV10", "starting_structure": "a measured one from the Crystallography Open Database"}, "ground_state": {"method": "r²SCAN+rVV10", "program": "dft", "energy_above_hull_meV_per_atom": 116}, "notes_on_the_results": {"notes": ["By their coarse meshes of k-points, the list's energies can be several meV off.", "The magnetic order is undecided, since the lowest states are too close to rank with confidence. One of them has opposed spins and no net moment, and the values are for another. Spins are opposed in all of the Mn1–Mn2 pairs at 3.97 Å and in all of the Mn1–Mn3 pairs at 5.18 Å. The pairs that S bridges at over 140° are Mn–S–Mn at 5.18 Å (154°), all opposed.", "No state is clearly lower than this one, of those found from 19 collinear starts. The list's distances and energies, per Mn, are from rougher runs with fewer k-points, on the structure relaxed from parallel spins. With the full k-points, and relaxed only where that promised a gain, this state lies 33 meV per Mn below parallel spins. Relaxing this order promised next to no gain, so its structure is the one to which the parallel start relaxed. The gap depends on the order: in r²SCAN+rVV10 and on the same k-points, another state, with opposed spins and no net moment, has a gap that is 0.11 eV wider. The list leaves out further states, from −28 up."]}}